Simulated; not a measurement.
{"formula": "InN", "space_group": "P6_3mc", "property": "the electronic and static permittivities, Born charges and optical vibrations at Γ", "method": {"name": "the dielectric response, starting from the crystal as relaxed in PBE0", "program": "our DFT code", "as_run": ["Our DFT code calculated the response to a field and the vibrations at Γ by perturbation theory in PBE0, for the relaxed crystal."], "in_general": "Perturbation theory gives the electronic permittivity and, except in most magnets, the Born charges. Where it can't take the ground state's functional, another stands in. Harmonic vibrations give the ions' part. Against measurements, r²SCAN's electronic permittivity was typically 5% off (HSE06's 2%), at worst 31% high or 66% low, and the top frequency 3%. Across 120 crystals, r²SCAN's static permittivity was typically 4% off below 20, and 21% above. Our DFT code gives the electrons' response and force constants. A repeat uses VASP. Our own scripts take slopes where runs give only forces or Berry phases, impose symmetry and sum rules, find the modes, and apply Gonze and Lee's formulas."}, "notes": ["Our DFT code calculated the response to a field and the vibrations at Γ by perturbation theory in PBE0, for the relaxed crystal."], "caution": "Some of these results are doubtful; see the notes after them.", "values": {"electronic_permittivity": null, "static_permittivity": null, "refractive_index": null, "birefringence": null, "lowest_optical_vibration_at_Γ_in_cm⁻¹": null, "highest_vibration_at_Γ_without_the_longitudinal_shift_in_cm⁻¹": null, "highest_vibration_at_Γ_with_the_longitudinal_shift_in_cm⁻¹": null}, "structure": {"cell": {"a": 3.536, "c": 5.7}, "sites": [["In", "2b", "1/3", "2/3", 0], ["N", "2b", "1/3", "2/3", 0.3796]], "relaxed_in": "PBE0", "starting_structure": "a measured one from the Crystallography Open Database"}, "notes_on_the_results": {"notes": ["This tool's values are printed only as calculated, and are too unsure to count as results. The response to a field didn't converge with the k-points of our usual mesh, nor with those of a finer one.", "Electronic permittivity ε∞, with the ions held: 6.73 in the plane of a and b and 6.95 along c, with a mean of 6.80. Well below the gap and above the vibrations, the mean gives a refractive index of 2.609, and the birefringence is 0.041, with the higher index for a field along c.", "Born charges in e, as means over directions: In +2.92, N −2.92. For a shift and a field along c they are +3.02 and −3.02.", "Static permittivity, with the ions free and the cell held: 11.4 in the plane of a and b and 12.8 along c, with a mean of 11.8. Of the 5.03 that the ions add to the mean, 3.09 comes from the vibration at 477 cm⁻¹ (kinetic energy 89% N and 11% In) and 1.94 from that at 448 cm⁻¹ (89% N and 11% In). The polar vibrations' mean frequency, weighted by what each adds and taken over inverse squares, is 465 cm⁻¹.", "Optical vibrations at Γ, without the longitudinal shift, in cm⁻¹: 91 (×2), 229, 448*, 477* (×2), 493 (×2), 592. Those marked * are infrared-active. The lowest one's kinetic energy is 92% In, and the highest one's 100% N. With the field that a long polar wave brings, the highest frequency in any direction is 619 cm⁻¹, and that vibration's kinetic energy is 89% N and 11% In."], "on_the_method": {"caveats": ["This tool's values are printed only as calculated, and are too unsure to count as results."]}}, "run_times": {"this_calculation": ["Our DFT code, PBE0 DFPT Γ-point phonons with their ground state (4 atoms, 847 k-points): 5.7 min on 32 vCPUs (Intel Xeon).", "Our DFT code, PBE0 single point (4 atoms, 144 k-points): 9 s on 16 vCPUs (Intel Xeon).", "Our DFT code, PBE0 DFPT permittivity and Born charges with their ground state (4 atoms, 144 k-points): 48 s on 16 vCPUs (AMD EPYC).", "Our DFT code, PBE0 DFPT permittivity and Born charges with their ground state (4 atoms, 600 k-points): 2.6 min on 32 vCPUs (Intel Xeon).", "Together these used 4.7 vCPU-hours."]}}